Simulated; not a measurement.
{"formula": "CeBeSc2N4", "space_group": "Cmcm", "property": "orbital make-up of the electronic states", "method": {"name": "r²SCAN, with Löwdin's projections of the states", "program": "our DFT code", "known_error": "In our tests on 61 crystals, our DFT code and VASP agreed within 0.05 eV on a centre and 1 point on a share nine times in ten, but another choice of orbitals often changes a share by 10 to 60% of itself, and typically moves a centre by 0.1 eV, or by 0.3 for an early metal's d and 0.7 for a metal's p."}, "notes": ["Our DFT code projects the states on free atoms' orbitals, made orthogonal by Löwdin's method, and our own script averages over energy, so counts and shares are approximate.", "A shell's centre is the mean energy of the middle 80% of its filled states, over all its element's atoms, and its marks are the means around their 10% and 90% points. Its count includes its share of the bonds, so a formally empty shell has one too.", "What a shell has below the lowest energy that is counted, as in the 2s bands of N, O and F, is left out, so its count can be short.", "Energies are from the valence-band top, and states are counted down to −12 eV. A shell may have gaps between its marks, so its centre is a mean and needn't be a level. Weight in a distant band can pull a mark far out, and the centre too.", "The shares of the highest filled and the lowest empty state are means over any states that are degenerate with them. Those within 0.3 eV can differ, since a flatter band nearby can outweigh that state.", "The rest of the states lies in shells that aren't named, such as most elements' outer s, or in no orbital, as between the atoms. Most metals' empty p shells aren't projected on, so their neighbours' counts and shares take in part of that weight.", "The d shells of Ce and Sc are wide enough to take in part of the neighbours' states, so their weight in the filled states can be too high.", "These states are calculated without spin–orbit coupling, which would split Ce 4f."], "caution": "The crystal's structure or ground state is in some doubt; see the notes after the results.", "structure": {"cell": {"a": 3.196, "b": 10.526, "c": 10.724}, "sites": [["Ce", "4c", 0, 0.1029, 0.25], ["Be", "4c", 0, 0.8294, 0.25], ["Sc", "8f", 0, 0.3678, 0.0505], ["N", "4a", 0, 0, 0], ["N", "4c", 0, 0.4307, 0.25], ["N", "8f", 0, 0.2674, 0.6249]], "relaxed_in": "r²SCAN", "starting_structure": "a calculated one from the Alexandria database"}, "values": {"filled_shells": {"Ce 5d": {"electrons_per_atom": 1.6, "centre_eV": -3.08, "lower_mark_eV": -4.8, "upper_mark_eV": -1.5}, "Ce 4f": {"electrons_per_atom": 0.9, "centre_eV": -1.68, "lower_mark_eV": -3.4, "upper_mark_eV": -0.7}, "Sc 3d": {"electrons_per_atom": 1.4, "centre_eV": -2.51, "lower_mark_eV": -4.3, "upper_mark_eV": -1.3}, "N 2p": {"electrons_per_atom": 4.1, "centre_eV": -2.5, "lower_mark_eV": -4.4, "upper_mark_eV": -1.1}}, "shares_within_0.3_eV_of_the_valence_band_top_percent": {"N 2p": 84, "Ce 4f": 7, "Sc 3d": 6, "Ce 5d": 1, "the rest": 3}, "shares_within_0.3_eV_of_the_conduction_band_bottom_percent": {"Ce 4f": 91, "Ce 5d": 3, "Sc 3d": 3, "N 2p": 1, "the rest": 1}, "shares_of_the_highest_filled_state_percent": {"N 2p": 93, "Sc 3d": 4, "Ce 5d": 1, "the rest": 2}, "shares_of_the_lowest_empty_state_percent": {"Sc 3d": 38, "Ce 5d": 34, "Ce 4f": 22, "N 2p": 2, "the rest": 4}}, "ground_state": {"method": "r²SCAN", "program": "our DFT code", "energy_above_hull_meV_per_atom": 31, "magnetic_order": "none"}, "notes_on_the_results": {"notes": ["The remaining notes are on the crystal's structure and ground state.", "In r²SCAN, a gap as narrow as this crystal's is often half the real one, or less."]}, "run_times": {"this_property": ["Our DFT code, r²SCAN single point with density of states (16 atoms, 300 k-points, 1,944-point k-mesh for the density of states): 26 s on 16 vCPUs (AMD EPYC)."]}}